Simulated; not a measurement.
{"formula": "C20H44Li2N4", "space_group": "P-1", "property": "point defect", "of": {"defect": "N vacancy", "site_is_one_of": [["N", "2i", 0.1058, 0.5856, 0.2078], ["N", "2i", 0.1878, 0.1803, 0.0639]]}, "method": {"name": "HSE06 supercell at one k-point, with the atoms held where r²SCAN+rVV10 left them after a search in PBEsol, and corrected for its size", "program": "VASP 6.6.1, with our DFT code for the band gap and the permittivities, and pydefect 0.10.1 for the correction", "known_error": "Seven anion vacancies' levels were 0.5 eV from measured ones on average."}, "notes": ["Charges from +3 to −1 were calculated, in a supercell of 140 atoms whose images lie 9.5 Å apart. There, at one mean-value k-point, away from Γ, VASP relaxed 16 defect structures with PBEsol, and then, with r²SCAN+rVV10, the best at each charge that the defect held. A relaxation stops, often at its first step in the second functional, once it is predicted to gain under 4 meV more in the first or 8 meV in the second, and that gain is counted. One that runs out of steps may have up to 50 meV left. The size correction (after Kumagai and Oba) uses a static permittivity of 2.8 to 3.0 by axis.", "Only the nearest neighbours are listed, so longer bonds may be left out.", "The remaining notes are on the crystal's structure and ground state.", "The gap in r²SCAN+rVV10 is typically 20 to 30% too narrow, by our tests."], "caution": "Some of these results are doubtful; see the notes after them.", "values": {"host_band_gap_eV": 4.34, "stable_charges": [1, -1], "further_charges_may_be_stable": true, "transition_levels": [{"charges": "+1/-1", "above_valence_band_eV": 2.86, "below_conduction_band_eV": 1.48}]}, "structure": {"cell": {"a": 7.674, "b": 8.805, "c": 9.04, "alpha": 108.26, "beta": 111.68, "gamma": 91.66}, "sites": [["Li", "2i", 0.0519, 0.3752, 0.0087], ["C", "2i", 0.0004, 0.4388, 0.6948], ["C", "2i", 0.043, 0.2803, 0.5921], ["C", "2i", 0.0923, 0.0109, 0.9886], ["C", "2i", 0.1399, 0.8369, 0.5296], ["C", "2i", 0.1853, 0.5558, 0.8068], ["C", "2i", 0.2572, 0.2382, 0.2498], ["C", "2i", 0.2627, 0.8544, 0.4348], ["C", "2i", 0.2862, 0.6871, 0.3296], ["C", "2i", 0.3513, 0.191, 0.0186], ["C", "2i", 0.4223, 0.709, 0.2486], ["N", "2i", 0.1058, 0.5856, 0.2078], ["N", "2i", 0.1878, 0.1803, 0.0639], ["H", "2i", 0.0647, 0.9706, 0.8536], ["H", "2i", 0.0854, 0.5089, 0.4011], ["H", "2i", 0.1257, 0.3059, 0.5241], ["H", "2i", 0.1324, 0.2267, 0.6822], ["H", "2i", 0.1105, 0.9549, 0.5938], ["H", "2i", 0.1389, 0.2401, 0.2889], ["H", "2i", 0.1625, 0.6755, 0.8745], ["H", "2i", 0.1884, 0.9346, 0.0448], ["H", "2i", 0.1958, 0.9189, 0.3473], ["H", "2i", 0.2186, 0.7887, 0.6291], ["H", "2i", 0.2614, 0.5736, 0.7309], ["H", "2i", 0.2784, 0.5091, 0.9014], ["H", "2i", 0.3062, 0.1407, 0.8811], ["H", "2i", 0.3332, 0.362, 0.3018], ["H", "2i", 0.3532, 0.1608, 0.3032], ["H", "2i", 0.359, 0.6293, 0.425], ["H", "2i", 0.3651, 0.7728, 0.1592], ["H", "2i", 0.4018, 0.9268, 0.5244], ["H", "2i", 0.4165, 0.3176, 0.0637], ["H", "2i", 0.4494, 0.5925, 0.1792], ["H", "2i", 0.4605, 0.1249, 0.077], ["H", "2i", 0.4412, 0.2201, 0.6548]], "relaxed_in": "r²SCAN+rVV10", "starting_structure": "a measured one from the Crystallography Open Database"}, "ground_state": {"method": "r²SCAN+rVV10", "program": "our DFT code", "energy_above_hull_meV_per_atom": 102, "magnetic_order": "none"}, "notes_on_the_results": {"notes": ["VASP then ran HSE06 on three of the defect's structures and on the perfect cell, with the atoms held. Those are the states that were stable in r²SCAN or might become so, and the hybrid hasn't tested any other charge. The valence-band top is the perfect cell's highest level, moved by r²SCAN's step from its k-point to the true top, and the gap of 4.3 eV is HSE06's by our DFT code.", "As the Fermi level rises through the gap, the defect's charge seems to go from +1 to −1. (+1/−1) lies 2.86 eV above the valence-band top and 1.48 eV below the conduction-band bottom. It takes more than one electron at once, but there the charge 0 lies 0.06 eV higher, so near that a negative U isn't shown.", "Counting from the valence-band top, the study from r²SCAN+rVV10's energies, in the same gap, has (+1/−1) at 2.65 eV.", "At a charge of +1, one H atom nearby moves 1.9 Å, and then has 1 C at 1.10 Å, while 4 other H atoms move 1.1 to 1.7 Å towards the site, and two C have formed a bond of 1.56 Å. At a charge of −1, one H atom nearby moves 1.1 Å, and then has 1 C at 1.11 Å, while 10 other H atoms move 0.5 to 1.1 Å.", "At a charge of −1 at least one starting structure didn't settle, or rearranged the whole cell, and is left out. It didn't settle on every site, so a lower one may have been missed.", "The study in r²SCAN has these doubts, which the hybrid hasn't tested. A separate search, for the crystal's doping limits, found this defect lower, with a formation energy at the valence-band top of 2.81 eV at a charge of −1, though perhaps on another site. So a stable charge or a level may be missing or wrong here.", "HSE06 often makes so wide a gap too narrow, by a few tenths of an eV or, in the widest, by over 2 eV, so levels may lie further from one edge or both than is given, and one just inside the true gap may be missed.", "The remaining notes are on the crystal's structure and ground state.", "Its volume ends 6% smaller than in the measured structure from which it began. The calculation leaves out thermal and zero-point expansion."]}, "run_times": {"this_property": ["Our DFT code, r²SCAN single point, 2 runs (70 atoms): 7 s (3×3×3 k-mesh) and 21 s (80 k-points) on 16 vCPUs (AMD EPYC).", "Our DFT code, r²SCAN single point with band energies, 3 runs (70 atoms, 3×3×3 k-mesh): from 16 s (bands at 59 k-points) to 35 s (bands at 107 k-points) on 16 vCPUs (AMD EPYC), summing to 73 s.", "Our DFT code, HSE06 single point with band energies (70 atoms, 12 k-points, bands at 3 k-points): 2.4 min on 16 vCPUs (AMD EPYC).", "Our DFT code, r²SCAN single point with band energies (70 atoms, 36 k-points, bands at 4 k-points): 6 s on 16 vCPUs (AMD EPYC).", "Our DFT code, r²SCAN DFPT Γ-point phonons, permittivity and Born charges with their ground state (70 atoms, 3×3×3 k-mesh, further k-points of its own for the field's response): 1.7 min on 16 vCPUs (AMD EPYC).", "pydefect, finite-size charge corrections, 20 runs: 2 to 4 s each on 4 vCPUs, summing to 46 s.", "Its runs, timed or not, include those on the perfect crystal, and the semilocal search for the defect's structures."]}}